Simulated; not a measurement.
{"formula": "Mg3Rh2Zn", "space_group": "Cmmm", "property": "electric field gradients and quadrupole couplings", "method": {"name": "r²SCAN", "program": "dft", "known_error": "In our tests on 74 crystals, 83 quadrupole couplings of various elements lay typically 10% from the measured ones, and within 25% four times in five, though small ones can be far off."}, "notes": ["The gradients are for atoms at rest. Vzz is the tensor's principal value of largest size. A coupling is the size of eQVzz/h, for the isotope's tabulated quadrupole moment Q (Stone, IAEA, INDC(NDS)-0833, 2021). A site's number counts its element's sites in the structure's order."], "caution": "Some of these results are doubtful; see the notes after them.", "values": {"sites": {"Mg1": {"Vzz_1e21_V_per_m2": 1.46, "asymmetry": 0.58, "isotope": "25Mg", "quadrupole_coupling_size_MHz": 7.02, "highest_NQR_line_MHz": 1.99}, "Mg2": {"Vzz_1e21_V_per_m2": -0.62, "asymmetry": 0.85, "isotope": "25Mg", "quadrupole_coupling_size_MHz": 3.0, "highest_NQR_line_MHz": 0.814}, "Rh": {"Vzz_1e21_V_per_m2": -2.08, "asymmetry": 0.37}, "Zn": {"Vzz_1e21_V_per_m2": 5.48, "asymmetry": 0.16, "Vzz_axis": "along c", "isotope": "67Zn", "quadrupole_coupling_size_MHz": 16.2, "highest_NQR_line_MHz": 4.83}}}, "structure": {"cell": {"a": 4.335, "b": 13.027, "c": 3.252}, "sites": [["Mg", "2a", 0, 0, 0], ["Mg", "4i", 0, 0.3241, 0], ["Rh", "4j", 0, 0.1582, 0.5], ["Zn", "2c", 0.5, 0, 0.5]], "relaxed_in": "r²SCAN", "starting_structure": "a calculated one from the Alexandria database"}, "ground_state": {"method": "r²SCAN", "program": "dft", "energy_above_hull_meV_per_atom": 41, "magnetic_order": "none"}, "notes_on_the_results": {"notes": ["At Mg1, Mg2 and Rh, a coarser mesh of k-points may change the gradient by up to a quarter, or by 0.04 × 10²¹ V/m² where it is small.", "Where the asymmetry is near 1, Vzz's sign and axis say little."]}, "run_times": {"this_property": ["r²SCAN single point with electric field gradients (6 atoms, 4,500 k-points): 10 s on 16 vCPUs (AMD EPYC).", "r²SCAN single point with electric field gradients (6 atoms, 1,950 k-points): 20 s on 4 vCPUs (AMD EPYC).", "Together these used 4.0 vCPU-minutes."]}}